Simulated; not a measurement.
{"formula": "Sr2ScNi3As4", "space_group": "P-4m2", "property": "electric field gradients and quadrupole couplings", "method": {"name": "r²SCAN", "program": "our DFT code", "known_error": "In our tests on 74 crystals, 83 quadrupole couplings of various elements lay typically 10% from the measured ones, and within 25% four times in five, though small ones can be far off."}, "notes": ["The gradients are for atoms at rest. Vzz is the tensor's principal value of largest size. A coupling is the size of eQVzz/h, for the isotope's tabulated quadrupole moment Q (Stone, IAEA, INDC(NDS)-0833, 2021). A site's number counts its element's sites in the structure's order."], "caution": "Some of these results are doubtful; see the notes after them.", "values": {"sites": {"Sr": {"Vzz_1e21_V_per_m2": 0.94, "asymmetry": 0.15, "isotope": "87Sr", "quadrupole_coupling_size_MHz": 6.95, "highest_NQR_line_MHz": 1.16}, "Sc": {"Vzz_1e21_V_per_m2": 1.11, "asymmetry": 0.0, "isotope": "45Sc", "quadrupole_coupling_size_MHz": 5.93, "highest_NQR_line_MHz": 1.27}, "Ni1": {"Vzz_1e21_V_per_m2": 0.28, "asymmetry": 0.0, "isotope": "61Ni", "quadrupole_coupling_size_MHz": 1.1, "highest_NQR_line_MHz": 0.552}, "Ni2": {"Vzz_1e21_V_per_m2": -3.34, "asymmetry": 0.06, "isotope": "61Ni", "quadrupole_coupling_size_MHz": 13.1, "highest_NQR_line_MHz": 6.55}, "As1": {"Vzz_1e21_V_per_m2": -14.8, "asymmetry": 0.0, "Vzz_axis": "along c", "isotope": "75As", "quadrupole_coupling_size_MHz": 111, "highest_NQR_line_MHz": 55.5}, "As2": {"Vzz_1e21_V_per_m2": -15.3, "asymmetry": 0.0, "Vzz_axis": "along c", "isotope": "75As", "quadrupole_coupling_size_MHz": 115, "highest_NQR_line_MHz": 57.5}, "As3": {"Vzz_1e21_V_per_m2": -12.7, "asymmetry": 0.33, "Vzz_axis": "at right angles to c", "isotope": "75As", "quadrupole_coupling_size_MHz": 95.4, "highest_NQR_line_MHz": 48.6}}}, "structure": {"cell": {"a": 4.262, "c": 10.336}, "sites": [["Sr", "2g", 0, 0.5, 0.269], ["Sc", "1a", 0, 0, 0], ["Ni", "1b", 0.5, 0.5, 0], ["Ni", "2g", 0, 0.5, 0.605], ["As", "1c", 0.5, 0.5, 0.5], ["As", "1d", 0, 0, 0.5], ["As", "2g", 0, 0.5, 0.8509]], "relaxed_in": "r²SCAN", "starting_structure": "a calculated one from the Alexandria database"}, "ground_state": {"method": "r²SCAN", "program": "our DFT code", "energy_above_hull_meV_per_atom": 93, "magnetic_order": "none"}, "notes_on_the_results": {"notes": ["By Löwdin's projections, As1's p orbital along the axis of Vzz holds 1.38 electrons, and the two across it 1.13 each on average; As2's p orbital along the axis of Vzz holds 1.38 electrons, and the two across it 1.13 each on average; As3's p orbital along the axis of Vzz holds 1.40 electrons, and the two across it 1.32 each on average. These counts move charge from anions to cations, so they compare only between sites with like neighbours, and to about 0.03 electron. In our tests such counts followed large changes of a gradient, but not always those of about 10%.", "The gradient at Ni1 and Ni2 is less sure than the known error says. In our repeats of gradients over 0.3 × 10²¹ V/m² that passed our other checks, our DFT code's and VASP's sizes differed by over a quarter at 17 of 48 sites of Ni and 12 of 44 of Ir, against 4% of all others.", "At Sr, Sc, Ni1 and Ni2, a coarser mesh of k-points may change the gradient by up to a quarter, or by 0.04 × 10²¹ V/m² where it is small."]}, "run_times": {"this_property": ["Our DFT code, r²SCAN single point with electric field gradients (10 atoms, 2,250 k-points): 37 s on 16 vCPUs (AMD EPYC).", "Our DFT code, r²SCAN single point with electric field gradients (10 atoms, 968 k-points): 89 s on 4 vCPUs (Intel Xeon).", "Our DFT code, r²SCAN single point (10 atoms, 486 k-points): 74 s on 4 vCPUs (Intel Xeon).", "Together these used 21 vCPU-minutes."]}}